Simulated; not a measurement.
{"formula": "Ca3Pd4Al7", "space_group": "C2/m", "property": "electric field gradients and quadrupole couplings", "method": {"name": "r²SCAN", "program": "our DFT code", "known_error": "In our tests on 74 crystals, 83 quadrupole couplings of various elements lay typically 10% from the measured ones, and within 25% four times in five, though small ones can be far off."}, "notes": ["The gradients are for atoms at rest. Vzz is the tensor's principal value of largest size. A coupling is the size of eQVzz/h, for the isotope's tabulated quadrupole moment Q (Stone, IAEA, INDC(NDS)-0833, 2021). A site's number counts its element's sites in the structure's order."], "caution": "Some of these results are doubtful; see the notes after them.", "values": {"sites": {"Ca1": {"Vzz_1e21_V_per_m2": 1.58, "asymmetry": 0.66, "isotope": "43Ca", "quadrupole_coupling_size_MHz": 1.55, "highest_NQR_line_MHz": 0.318}, "Ca2": {"Vzz_1e21_V_per_m2": 1.97, "asymmetry": 0.42, "isotope": "43Ca", "quadrupole_coupling_size_MHz": 1.94, "highest_NQR_line_MHz": 0.409}, "Pd1": {"Vzz_1e21_V_per_m2": 10.1, "asymmetry": 0.52, "isotope": "105Pd", "quadrupole_coupling_size_MHz": 161, "highest_NQR_line_MHz": 46.0}, "Pd2": {"Vzz_1e21_V_per_m2": -5.38, "asymmetry": 0.37, "isotope": "105Pd", "quadrupole_coupling_size_MHz": 85.8, "highest_NQR_line_MHz": 25.1}, "Al1": {"Vzz_1e21_V_per_m2": 1.31, "asymmetry": 0.81, "Vzz_axis": "along b", "isotope": "27Al", "quadrupole_coupling_size_MHz": 4.63, "highest_NQR_line_MHz": 1.26}, "Al2": {"Vzz_1e21_V_per_m2": 2.01, "asymmetry": 0.24, "Vzz_axis": "at 85° to its shortest bond (to Pd)", "isotope": "27Al", "quadrupole_coupling_size_MHz": 7.12, "highest_NQR_line_MHz": 2.11}, "Al3": {"Vzz_1e21_V_per_m2": 1.04, "asymmetry": 0.86, "Vzz_axis": "at 86° to its shortest bond (to Pd)", "isotope": "27Al", "quadrupole_coupling_size_MHz": 3.68, "highest_NQR_line_MHz": 0.996}, "Al4": {"Vzz_1e21_V_per_m2": 2.2, "asymmetry": 0.65, "Vzz_axis": "at 64° to its shortest bond (to Pd)", "isotope": "27Al", "quadrupole_coupling_size_MHz": 7.79, "highest_NQR_line_MHz": 2.18}}}, "structure": {"cell": {"a": 15.502, "b": 4.301, "c": 9.442, "beta": 123.96}, "sites": [["Ca", "2a", 0, 0, 0], ["Ca", "4i", 0.3047, 0, 0.3028], ["Pd", "4i", 0.1139, 0, 0.8328], ["Pd", "4i", 0.3357, 0, 0.7087], ["Al", "2c", 0, 0, 0.5], ["Al", "4i", 0.1474, 0, 0.4182], ["Al", "4i", 0.3169, 0, 0.9783], ["Al", "4i", 0.4966, 0, 0.7038]], "relaxed_in": "r²SCAN", "starting_structure": "a calculated one from the Alexandria database"}, "ground_state": {"method": "r²SCAN", "program": "our DFT code", "energy_above_hull_meV_per_atom": 52, "magnetic_order": "none"}, "notes_on_the_results": {"notes": ["By Löwdin's projections, Al1's p orbital along the axis of Vzz holds 0.73 electrons, and the two across it 0.79 each on average; Al2's p orbital along the axis of Vzz holds 0.65 electrons, and the two across it 0.78 each on average; Al4's p orbital along the axis of Vzz holds 0.72 electrons, and the two across it 0.79 each on average. These counts move charge from anions to cations, so they compare only between sites with like neighbours, and to about 0.03 electron. In our tests an imbalance of under 0.2 electron followed the gradient poorly.", "The gradient at Pd1 and Pd2 is what is left of large parts that cancel. In our repeats of gradients over 0.3 × 10²¹ V/m² that passed our other checks, our DFT code's and VASP's sizes differed by over a quarter at 3 of 36 sites of Pd and 12 of 55 of Pt.", "At Ca1, Ca2, Pd1 and Pd2, a coarser mesh of k-points may change the gradient by up to a quarter, or by 0.04 × 10²¹ V/m² where it is small.", "Where the asymmetry is near 1, Vzz's sign and axis say little."]}, "run_times": {"this_property": ["Our DFT code, r²SCAN single point with electric field gradients, 2 runs (14 atoms): 12 s (400 k-points) and 20 s (756 k-points) on 16 vCPUs (AMD EPYC).", "Our DFT code, r²SCAN single point (14 atoms, 400 k-points): 19 s on 16 vCPUs (AMD EPYC).", "Together these used 14 vCPU-minutes."]}}